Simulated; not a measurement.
{"formula": "SrSn2Se4", "space_group": "Fdd2", "property": "relaxed structure and ground state", "method": {"name": "r²SCAN", "program": "VASP 6.6.1", "in_general": "The crystal is relaxed with density functional theory in VASP, a plane-wave PAW code, using r²SCAN, a meta-GGA functional, with spin. DFT starts from a learned potential's guess (PET-MAD or PET-OMat) where that lies near the starting structure, and from the starting structure too where the guess goes far. A few collinear magnetic orders are tried wherever a moment survives, and the relaxation keeps the starting symmetry unless such an order lowers it. All this is at 0 K, for perfectly ordered crystals, without zero-point energy, spin–orbit coupling, a Hubbard U or long-range dispersion forces. VASP gives the energies, forces and stresses, and our own optimiser moves the atoms and the cell, with the stress corrected for the finite cutoff."}, "caution": "Some of these results are doubtful; see the notes after them.", "structure": {"cell": {"a": 21.376, "b": 21.298, "c": 15.35}, "sites": [["Sr", "8a", 0, 0, 0], ["Sr", "8a", 0, 0, 0.4741], ["Sr", "16b", 0.0037, 0.2462, 0.992], ["Sn", "16b", 0.0571, 0.1251, 0.1913], ["Sn", "16b", 0.0801, 0.3757, 0.2773], ["Sn", "16b", 0.105, 0.3749, 0.7803], ["Sn", "16b", 0.1147, 0.1251, 0.7543], ["Se", "16b", 0.0362, 0.3748, 0.5909], ["Se", "16b", 0.0301, 0.1224, 0.8716], ["Se", "16b", 0.0163, 0.1267, 0.3466], ["Se", "16b", 0.0283, 0.377, 0.0733], ["Se", "16b", 0.1109, 0.2212, 0.6548], ["Se", "16b", 0.1121, 0.0306, 0.6522], ["Se", "16b", 0.1207, 0.2194, 0.1402], ["Se", "16b", 0.1211, 0.0307, 0.1412]], "relaxed_in": "r²SCAN", "starting_structure": "a measured one from the Crystallography Open Database", "before_relaxation": {"space_group": "Fdd2", "cell": {"a": 21.892, "b": 21.893, "c": 13.547}, "sites": [["Sr", "8a", 0, 0, 0], ["Sr", "8a", 0, 0, 0.4948], ["Sr", "16b", 0.0018, 0.2473, 0.9958], ["Sn", "16b", 0.0683, 0.1254, 0.2067], ["Sn", "16b", 0.0741, 0.3748, 0.2785], ["Sn", "16b", 0.1127, 0.3761, 0.7489], ["Sn", "16b", 0.114, 0.1246, 0.7488], ["Se", "16b", 0.0317, 0.3755, 0.6107], ["Se", "16b", 0.0337, 0.1231, 0.8794], ["Se", "16b", 0.0359, 0.127, 0.3844], ["Se", "16b", 0.0369, 0.3743, 0.0979], ["Se", "16b", 0.1205, 0.2153, 0.6332], ["Se", "16b", 0.121, 0.0355, 0.6299], ["Se", "16b", 0.1222, 0.2156, 0.1301], ["Se", "16b", 0.1227, 0.034, 0.1329]]}}, "values": {"volume_Å3_per_atom": 31.2, "density_g_per_cm3": 4.87, "formation_energy_eV_per_atom": -0.961, "cohesive_energy_eV_per_atom": 3.58, "band_gap_eV": 1.57, "least_direct_gap_eV": 1.6, "magnetic_order": "none"}, "measured": ["The calculation began from the structure of COD 4000406 (Assoud et al., Chemistry of Materials, 2004, doi:10.1021/cm0499242)."], "notes_on_the_results": {"notes": ["Relaxed SrSn₂Se₄: space group Fdd2, 56 atoms in the primitive cell, 31.20 Å³ per atom, 4.87 g/cm³", "Neighbours: Sr1 and Sr3 have 8 Se at 3.10 to 3.57 Å [SrSe₈ triangular dodecahedron]. Sr2 has 8 Se at 3.09 to 3.69 Å. Sn1 and Sn4 have 4 Se at 2.52 to 2.56 Å [SnSe₄ tetrahedron, angles 103 to 119°]. Sn2 and Sn3 have 4 Se (3 at 2.76 to 2.90 and 1 at 3.26 to 3.32 Å) [SnSe₄, with angles of 85 to 135°; more Se from 3.76 Å]. Se1 and Se4 have 2 Sn (1 at 2.52 and 1 at 3.26 to 3.32 Å) and 2 Sr at 3.09 to 3.11 Å. Se2, Se3 and Se7 have 2 Sn at 2.54 to 2.84 Å (80 to 104° apart) and 2 Sr at 3.27 to 3.53 Å. Se5 and Se8 have 2 Sn (1 at 2.55 to 2.56 and 1 at 2.87 to 2.90 Å) (80° apart) and 2 Sr at 3.22 to 3.57 Å. Se6 has 2 Sn at 2.55 and 2.83 Å (81° apart) and 2 Sr at 3.27 and 3.69 Å. The shortest Sn–Sn distance is 3.49 Å and Sr–Sn 3.93 Å.", "This relaxation began from a learned potential's guess, far from the starting structure, from which the calculation couldn't be completed.", "Formation energy: −0.961 eV per atom, from fcc Sr (space group Fm-3m, ferromagnetic in r²SCAN, unlike the real metal; the moments lower it by about 8 meV per atom), grey Sn (space group Fd-3m) and trigonal Se (space group P3_121).", "Magnetism: no moments survive from a start with parallel spins.", "Band gap (r²SCAN): 1.57 eV, indirect, from a point near k = (0.28, 0, 0.31) to a point near k = (0, 0, 0.36). At their nearest, the two edges' k-points lie 0.08 Å⁻¹ apart. The least direct gap is 1.60 eV, at a point near k = (0.17, 0, 0.38). Here k is in the reciprocal axes of the conventional cell."]}, "run_times": {"this_calculation": ["The learned potential PET-MAD, first guess at the structure, which DFT may not use (56 atoms): 29 s on 4 vCPUs (AMD EPYC).", "VASP, r²SCAN single point, 3 runs (56 atoms): from 28 min (4 k-points, spin-polarised, light settings) to 46 min (16 k-points) on 16 vCPUs, summing to 1.8 h.", "The learned potential PET-OMat, finite-difference Hessian to precondition DFT's relaxation, 2 runs (56 atoms): 19 s each on 4 vCPUs (AMD EPYC).", "VASP, r²SCAN relaxation (56 atoms, 4 k-points, 5 steps): 2.2 h on 16 vCPUs (Intel Xeon).", "VASP, r²SCAN relaxation, unfinished (56 atoms, 4 k-points): 6.0 h on 16 vCPUs (Intel Xeon).", "VASP, r²SCAN single point with band energies (56 atoms, 2×2×2 k-mesh, bands at 80 k-points): 5.6 h on 16 vCPUs (Intel Xeon).", "Together these used 248 vCPU-hours."]}}